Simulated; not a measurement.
{"formula": "C34H28N6O2", "space_group": "P-1", "property": "band gap", "method": {"name": "HSE06, without phonons or spin–orbit coupling, but for the values that name the coupling", "program": "dft", "known_error": ""}, "notes": ["Coordinates of k are in the reciprocal axes of the conventional cell."], "structure": {"cell": {"a": 6.297, "b": 10.371, "c": 10.682, "alpha": 72.45, "beta": 79.3, "gamma": 77.74}, "sites": [["C", "2i", -0.0003, 0.4237, 0.3762], ["C", "2i", 0.0082, 0.7845, 0.2055], ["C", "2i", 0.0778, 0.5517, 0.2923], ["C", "2i", 0.0818, 0.4334, 0.0049], ["C", "2i", 0.087, 0.1925, 0.4697], ["C", "2i", 0.1296, 0.8189, 0.4777], ["C", "2i", 0.1464, 0.0859, 0.7958], ["C", "2i", 0.198, 0.8618, 0.7927], ["C", "2i", 0.2211, 0.5774, 0.5726], ["C", "2i", 0.2168, 0.7872, 0.1348], ["C", "2i", 0.287, 0.7012, 0.5002], ["C", "2i", 0.2921, 0.4607, 0.9158], ["C", "2i", 0.2932, 0.5438, 0.2292], ["C", "2i", 0.3614, 0.6632, 0.1452], ["C", "2i", 0.3714, 0.0819, 0.7874], ["C", "2i", 0.4242, 0.8485, 0.7829], ["C", "2i", 0.4875, 0.0396, 0.2167], ["H", "2i", 0.0141, 0.3589, 0.9767], ["H", "2i", 0.1173, 0.3874, 0.107], ["H", "2i", 0.1233, 0.7765, 0.7927], ["H", "2i", 0.1716, 0.9171, 0.4188], ["H", "2i", 0.2156, 0.1031, 0.4874], ["H", "2i", 0.2623, 0.5052, 0.8127], ["H", "2i", 0.2653, 0.8828, 0.0729], ["H", "2i", 0.336, 0.4821, 0.5916], ["H", "2i", 0.3123, 0.0467, 0.2184], ["H", "2i", 0.3664, 0.5325, 0.9443], ["H", "2i", 0.3987, 0.4454, 0.247], ["H", "2i", 0.4305, 0.173, 0.7855], ["H", "2i", 0.4584, 0.7061, 0.4624], ["H", "2i", 0.4703, 0.2462, 0.2257], ["O", "2i", 0.4397, 0.3329, 0.9274], ["N", "2i", 0.0598, 0.9766, 0.8012], ["N", "2i", 0.0647, 0.3312, 0.7204], ["N", "2i", 0.1511, 0.3097, 0.3968]], "relaxed_in": "r²SCAN+rVV10", "starting_structure": "a measured one from the Crystallography Open Database"}, "values": {"band_gap_eV": 3.92, "gap_type": "direct", "valence_top_at": "zone-boundary point k = (0.5, 0.5, 0)", "conduction_bottom_at": "zone-boundary point k = (0.5, 0.5, 0)", "least_direct_gap_eV": 3.92, "band_gap_with_spin_orbit_eV": 3.92}, "ground_state": {"method": "r²SCAN+rVV10", "program": "dft", "energy_above_hull_meV_per_atom": 211, "band_gap_eV": 3.23, "magnetic_order": "none"}, "notes_on_the_results": {"notes": ["Spin–orbit coupling doesn't change the gap in r²SCAN on this structure, and so is taken not to change HSE06's."]}, "run_times": {"this_property": ["HSE06 single point with band energies (70 atoms, 12 k-points, bands at 6 k-points): 34 s on 32 vCPUs (Intel Xeon).", "r²SCAN single point, 2 runs (70 atoms): 15 s (18 k-points) and 19 s (72 k-points) on 16 vCPUs (Intel Xeon).", "r²SCAN single point with band energies, 2 runs (70 atoms, 18 k-points): 34 s (bands at 60 k-points) and 36 s (bands at 82 k-points) on 16 vCPUs (Intel Xeon).", "r²SCAN+SOC single point with band energies (70 atoms, 18 k-points, with a search for the band edges over many further k-points): 79 s on 16 vCPUs (Intel Xeon).", "Together these used 67 vCPU-minutes.", "Of these, the runs added for a study of the band edges with spin–orbit coupling (methods run: r²SCAN, r²SCAN+SOC) used 49 vCPU-minutes.", "A calculation may also rest on runs that weren't added for it."]}}